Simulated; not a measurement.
{"formula": "Tc(SO4)2", "space_group": "C2/c", "property": "magnetic ground state among collinear orders", "method": {"name": "r²SCAN+rVV10", "program": "dft", "known_error": "On insulators without a U in our tests, it told rightly whether a magnet has a net moment or is an antiferromagnet in 124 of 135, missed measured ordered moments by 0.4 μB on average, and gave an order to 9 of 22 that really have none. Its competing phases and elements may have used any of our builds. Put on one zero, their energies agreed within 0.13 meV per atom in nine of ten, but about one magnetic run in fifty ended in another state."}, "notes": ["The moments are spins alone, and a site's is that within a sphere whose radius is about 0.4 of its atom's shortest bond. That holds only a third to three quarters of a 4d or 5d ion's spin.", "A label such as O2 counts that element's sites, in the structure's order.", "Without a U, the gap in r²SCAN+rVV10 of a compound with moments on an open d shell can be several times too narrow."], "caution": "Some of these results are doubtful; see the notes after them.", "values": {"magnetic_order": "antiferromagnetic", "kind_of_order_is_decided_in_this_method": true, "net_moment_μB_per_formula_unit": 0.0, "site_moments_μB": {"Tc": [1.74, -1.74], "O2": [0.03, -0.03], "O3": [0.05, -0.05]}, "list_of_orders": [{"order": "spins opposed in all of the Tc–Tc pairs at 4.59 Å, none at 5.76 Å and all at 7.04 Å", "energy_meV_per_magnetic_atom": -28}, {"order": "spins opposed in all of the Tc–Tc pairs at 4.59 Å, half at 5.76 Å and half at 7.04 Å", "energy_meV_per_magnetic_atom": -28}, {"order": "the ground state's order (spins opposed in all of the Tc–Tc pairs at 4.59 Å, all at 5.76 Å and none at 7.04 Å)", "energy_meV_per_magnetic_atom": -28}, {"order": "spins opposed in half of the Tc–Tc pairs at 4.59 Å, all at 5.76 Å and half at 7.04 Å", "energy_meV_per_magnetic_atom": -14.5}, {"order": "parallel spins", "energy_meV_per_magnetic_atom": 0}]}, "structure": {"cell": {"a": 12.395, "b": 6.67, "c": 9.207, "beta": 129.46}, "sites": [["Tc", "4e", 0, 0.0154, 0.25], ["S", "8f", 0.0919, 0.2481, 0.5431], ["O", "8f", 0.0529, 0.2298, 0.1511], ["O", "8f", 0.0792, 0.2042, 0.6907], ["O", "8f", 0.1618, 0.0707, 0.526], ["O", "8f", 0.1573, 0.4355, 0.5754]], "relaxed_in": "r²SCAN+rVV10", "starting_structure": "a calculated one from the Alexandria database"}, "ground_state": {"method": "r²SCAN+rVV10", "program": "dft", "energy_above_hull_meV_per_atom": 11}, "notes_on_the_results": {"notes": ["By their coarse meshes of k-points, the list's energies can be several meV off.", "Spins are opposed in all of the Tc–Tc pairs at 4.61 Å and in all at 5.76 Å. The spins form alternating (001) layers, 3.6 Å apart.", "This is the lowest state found from 16 collinear starts. The list's distances and energies, per Tc, are from rougher runs with fewer k-points, on the structure relaxed from parallel spins. With the two compared states relaxed and with the full k-points, this state lies 30 meV per Tc below parallel spins. The order that is lowest in the list has no final run to set against this one, so the pattern of the opposed spins is in doubt. The list leaves out further states, from −14.4 up."]}}